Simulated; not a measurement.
{"formula": "Pt8Si2B", "space_group": "C2/m", "property": "relaxed structure and formation energy", "method": {"name": "r²SCAN", "program": "our DFT code", "known_error": "On alloys and other crystals with few anions or none in our tests, it missed measured formation enthalpies by 0.05 eV per atom and volumes by 1.5% on average. Its competing phases and elements may have used any of our builds. Put on one zero, their energies agreed within 0.13 meV per atom in nine of ten, but about one magnetic run in fifty ended in another state."}, "notes": ["A learned potential took the relaxation's first steps, and DFT finished it. No distortion of lower symmetry was looked for, except any that an order of spins or orbitals brings, so the crystal may be unstable against one.", "The values with spin–orbit coupling rest on a further run, with no atom moved. All the others leave it out. In our tests on six compounds, our DFT code and VASP differed by 0.01 eV per atom on average in the coupling's effect on the formation energy.", "The hull is built from a list of measured and predicted phases of these elements, in the same method. Most of those were relaxed by a learned potential and then loosely by DFT, which in a few left the potential's cell as it was.", "In our tests the cohesive energies of 22 transition metals missed by 0.4 eV per atom on average, and a compound carries its elements' errors in proportion.", "The states at the Fermi level are averaged over about 0.1 eV.", "A label such as Pt1 counts that element's sites, in the structure's order.", "Our list of phases has no other structure of this formula, so none was compared."], "structure": {"cell": {"a": 12.258, "b": 4.019, "c": 6.877, "beta": 100.49}, "sites": [["Pt", "4i", 0.0491, 0, 0.6866], ["Pt", "4i", 0.1824, 0, 0.0611], ["Pt", "4i", 0.3218, 0, 0.4394], ["Pt", "4i", 0.4425, 0, 0.8167], ["Si", "4i", 0.2452, 0, 0.7415], ["B", "2a", 0, 0, 0]], "relaxed_in": "r²SCAN", "before_relaxation": {"source": "a calculated one from the Alexandria database", "space_group": "C2/m", "cell": {"a": 12.373, "b": 4.063, "c": 6.908, "beta": 100.35}, "sites": [["Pt", "4i", 0.0489, 0, 0.6872], ["Pt", "4i", 0.1821, 0, 0.0612], ["Pt", "4i", 0.3222, 0, 0.4385], ["Pt", "4i", 0.4428, 0, 0.8166], ["Si", "4i", 0.2455, 0, 0.7414], ["B", "2a", 0, 0, 0]]}}, "values": {"formation_energy_eV_per_atom": -0.465, "energy_above_hull_meV_per_atom": 60, "cohesive_energy_eV_per_atom": 6.01, "band_gap_eV": 0.0, "states_at_fermi_level_per_eV_per_atom": 0.33, "unenhanced_sommerfeld_coefficient_mJ_per_K2_per_mol_of_atoms": 0.79, "density_g_per_cm3": 16.23, "volume_Å3_per_atom": 15.14, "magnetic_order": "none", "formation_energy_with_spin_orbit_eV_per_atom": -0.429, "band_gap_with_spin_orbit_eV": 0.0, "states_at_fermi_level_with_spin_orbit_per_eV_per_atom": 0.33, "dimensions_of_bonding": 3, "is_polar": false, "nearest_neighbours_Å": {"Pt–B": 2.2, "Pt–Si": 2.36}, "neighbours": {"Pt1": "1 B at 2.34 Å, 1 Si at 2.36 Å and 6 Pt (1 at 2.63, 2 at 2.64 and 3 at 2.79 Å)", "Pt2": "1 B at 2.20 Å, 3 Si (1 at 2.46 and 2 at 2.50 Å) and 6 Pt at 2.75 to 2.84 Å", "Pt3": "3 Si at 2.43 Å and 6 Pt at 2.74 to 2.89 Å", "Pt4": "1 Si at 2.38 Å, 2 B at 2.41 Å and 6 Pt at 2.64 to 2.75 Å", "Si": "8 Pt at 2.36 to 2.50 Å [cube]", "B": "8 Pt (2 at 2.20, 2 at 2.34 and 4 at 2.41 Å) [BPt₈ cube]"}, "shortest_distances_of_other_pairs_Å": {"Si–Si": 3.9}, "lowest_mixture_of_other_formulas": [{"formula": "Pt5Si2", "space_group": "I4/m", "share_of_atoms": 0.636, "formation_energy_eV_per_atom": -0.69, "structure_is_from": "our own calculations"}, {"formula": "Pt3B", "space_group": "P222_1", "share_of_atoms": 0.364, "formation_energy_eV_per_atom": -0.238, "structure_is_by_analogy": true}], "energy_above_that_mixture_meV_per_atom": 60}, "notes_on_the_results": {"notes": ["The formation energy is relative to fcc Pt, diamond Si and α-rhombohedral B.", "The relaxed crystal is itself among the listed phases, one from Alexandria.", "No lower state came from starting with parallel spins."]}, "run_times": {"relaxation_and_ground_state": ["The learned potential PET-MAD, first guess at the structure, which DFT may not use (11 atoms): 16 s on 4 vCPUs (AMD EPYC).", "Our DFT code, r²SCAN single point, 2 runs (11 atoms): 10 s (200 k-points, light settings) and 13 s (60 k-points, spin-polarised) on 4 vCPUs (AMD EPYC).", "Our DFT code, r²SCAN single point, 3 runs (11 atoms): from 6 s (200 k-points, spin-polarised, light settings) to 12 s (576 k-points) on 16 vCPUs (AMD EPYC), summing to 25 s.", "Our DFT code, r²SCAN relaxation, 2 runs (11 atoms, 5 steps): 15 s (240 k-points) and 19 s (576 k-points) on 16 vCPUs (AMD EPYC).", "Our DFT code, r²SCAN single point with band energies (11 atoms, 288 k-points, bands at 428 k-points): 16 s on 16 vCPUs (AMD EPYC).", "Our DFT code, r²SCAN single point with density of states (11 atoms, 128 k-points, 1,024-point k-mesh for the density of states): 10 s on 16 vCPUs (AMD EPYC).", "Our DFT code, r²SCAN+SOC single point with density of states (11 atoms, 128 k-points, 1,024-point k-mesh for the density of states): 39 s on 16 vCPUs (AMD EPYC).", "Together these used 36 vCPU-minutes."]}}